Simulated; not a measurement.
{"formula": "BaPtGeO6", "space_group": "P312", "property": "effective masses", "method": {"name": "r²SCAN without spin–orbit coupling or phonons, as the bare bands' conductivity masses, averaged over each edge's carriers at 300 K", "program": "The DFT code and BoltzTraP2 26.3.1", "known_error": "Our tests don't cover masses that fail their checks, or that are from a gap under 0.1 eV."}, "notes": ["Carrier masses, by BoltzTraP2 on the DFT code's bands in r²SCAN without spin–orbit coupling, whose gap is 0.09 eV. They are averaged over the carriers in all of a band edge's valleys at 300 K, with one relaxation time. The figures in these notes are only a guide, and aren't given as values.", "Values are capped at 50 mₑ. A heavier mass is only rough, and the interpolation's noise can make it far too light.", "The remaining notes are on the crystal's structure and ground state.", "The magnetic orders were compared without spin–orbit coupling, which is strong on Pt, and can change which is lowest.", "r²SCAN can choose the wrong magnetic order, or give one to a crystal that really has none."], "caution": "Some of these results are doubtful; see the notes after them.", "structure": {"cell": {"a": 5.116, "c": 5.823}, "sites": [["Ba", "1a", 0, 0, 0], ["Pt", "1d", "1/3", "2/3", 0.5], ["Ge", "1f", "2/3", "1/3", 0.5], ["O", "6l", 0.3864, 0.0074, 0.6849]], "relaxed_in": "r²SCAN", "starting_structure": "a calculated one from the Alexandria database"}, "values": {"electron_mass_mₑ": null, "hole_mass_mₑ": null}, "ground_state": {"method": "r²SCAN", "program": "dft", "energy_above_hull_meV_per_atom": 101, "magnetic_order": "antiferromagnetic"}, "notes_on_the_results": {"notes": ["Electrons: 2.01 mₑ in the ab plane and 180 along c, with a harmonic mean of 2.99. Their density-of-states mass, with all bands and valleys, is 4.05 mₑ. At the edge's own wavevector, the next band of its spin lies 0.52 eV higher. Among the states within 0.1 eV of the edge, that vertical distance falls to about 0.36 eV.", "Holes: 0.79 mₑ in the ab plane and 290 along c, with a harmonic mean of 1.18. Their density-of-states mass, with all bands and valleys, is 2.48 mₑ. At the edge's own wavevector, the next band of its spin lies 0.37 eV lower. Among the states within 0.1 eV of the edge, that vertical distance falls to about 0.26 eV.", "The magnetic cell is twice as large as the crystal's primitive cell. That folds the bands, so the next band can be the same one, brought from another wavevector.", "With a gap under 0.1 eV the masses are unsure, since a slight error in the levels could close it, or change a light mass greatly.", "The remaining notes are on the crystal's structure and ground state.", "Without a U, the gap in r²SCAN of a compound with moments on an open d shell can be several times too narrow.", "By the formula's charges, its Pt has four 5d electrons, and in an octahedron spin–orbit coupling usually leaves such an ion with no moment (J = 0). So the real crystal may well have no moments on Pt, and no order of them. In our tests K₂OsBr₆ and Ba₂YIrO₆ kept their moments even with the coupling, though both are really non-magnetic (Warzanowski et al., doi:10.1103/PhysRevB.108.125120, 2023; and Hammerath et al., arXiv:1707.06027, 2017)."]}, "run_times": {"this_property": ["r²SCAN single point with band energies, 7 runs (18 atoms, 500 k-points, spin-polarised): from 23 s (bands at 1 k-point) to 82 s (bands at 320 k-points) on 16 vCPUs (AMD EPYC), summing to 4.9 min.", "BoltzTraP2, band interpolation and Boltzmann transport (18 atoms, 10 bands, 154 irreducible k-points): 17 s on 4 vCPUs (AMD EPYC).", "Together these used 80 vCPU-minutes."]}}